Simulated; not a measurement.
{"formula": "Sc4Ni2RuIn", "space_group": "R-3m", "property": "Bader charges", "method": {"name": "r²SCAN, with Bader's analysis of the density", "program": "our DFT code", "known_error": "In our tests on over 100 crystals, our DFT code's and VASP's mean charges of an element differed by 0.01 e in the median, and by about 0.3 e at most, in perchlorates, where our DFT code's match a calculation with all the electrons."}, "notes": ["A Bader charge is not an oxidation state: in a salt it's usually smaller, and in an alloy it also counts how the atoms share the space.", "Our own script averages the atoms' charges, and gives any maximum of the density on a bond between two like atoms of a non-metal or metalloid to those atoms.", "Electrons between the atoms, as in an electride, count as an atom's unless the density has a maximum there."], "caution": "The crystal's structure or ground state is in some doubt; see the notes after the results.", "structure": {"cell": {"a": 4.615, "c": 22.898}, "sites": [["Sc", "6c", 0, 0, 0.1154], ["Sc", "6c", 0, 0, 0.3688], ["Ni", "6c", 0, 0, 0.251], ["Ru", "3a", 0, 0, 0], ["In", "3b", 0, 0, 0.5]], "relaxed_in": "r²SCAN", "starting_structure": "a calculated one from the Alexandria database"}, "values": {"mean_charges_e": {"Sc": 1.48, "Ni": -1.3, "Ru": -2.03, "In": -1.28}, "mean_basin_volumes_Å3": {"Sc": 11.2, "Ni": 21.1, "Ru": 26.0, "In": 27.9}}, "ground_state": {"method": "r²SCAN", "program": "our DFT code", "energy_above_hull_meV_per_atom": 72, "magnetic_order": "ferromagnetic", "kind_of_order_is_decided_in_this_method": false}, "notes_on_the_results": {"notes": ["The remaining notes are on the crystal's structure and ground state.", "The magnetic order is undecided, since the lowest states are too close to rank with confidence. DFT often gives a metal weak moments that the real one lacks, so this one's may not be real."]}, "run_times": {"this_property": ["Our DFT code, r²SCAN single point with Bader charges (8 atoms, 784 k-points, spin-polarised): 43 s on 16 vCPUs (Intel Xeon)."]}}